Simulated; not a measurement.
{"formula": "V3CoNi2", "space_group": "P4/mmm", "property": "altermagnetism and spin splitting", "method": {"name": "r²SCAN", "program": "dft", "known_error": "Its classing of a given order agreed with a second analysis for all 137 antiferromagnets in our tests, so it is as sure as the calculated order and structure."}, "notes": ["In the calculated order, spins are opposed in all of the Co–Co pairs at 2.53 Å and in none at 3.57 Å. The real crystal's pattern can be another.", "The remaining notes are on the crystal's structure and ground state.", "r²SCAN puts the magnetic metals Cr, Fe and Co too low in energy beside many of their compounds, so one that has been made can seem unstable, most of all where that element is among its competing phases.", "r²SCAN can give a metal moments that are too large, or that the real one lacks, and can choose the wrong order."], "values": {"is_altermagnet": false, "largest_spin_moment_within_a_sphere_μB": 0.93}, "structure": {"cell": {"a": 2.527, "c": 10.897}, "sites": [["V", "1a", 0, 0, 0], ["V", "2g", 0, 0, 0.3388], ["Co", "1d", 0.5, 0.5, 0.5], ["Ni", "2h", 0.5, 0.5, 0.168]], "relaxed_in": "r²SCAN", "starting_structure": "a calculated one from the Alexandria database"}, "ground_state": {"method": "r²SCAN", "program": "dft", "energy_above_hull_meV_per_atom": 59, "magnetic_order": "antiferromagnetic"}, "notes_on_the_results": {"notes": ["It isn't an altermagnet, since a translation takes one spin's atoms to the other's, which makes the two spins' bands the same at every k-point. None of the orders that were searched is one."]}}